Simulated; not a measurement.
{"formula": "Cr5Ge3", "space_group": "I4/mcm", "property": "pair of antisites", "of": {"defect": "Cr and Ge on each other's sites", "charge": 0}, "method": {"name": "r²SCAN supercell, relaxed in a fixed cell", "program": "dft", "known_error": "It wasn't checked against measurement; in seven tests a larger cell changed it by up to 0.34 eV, and may change it by more where the two atoms aren't neighbours or leave their sites."}, "notes": ["Two nearby atoms of unlike elements, from among Cr and Ge, were exchanged in an antiferromagnetic supercell of 48 atoms that repeats every 9.7 Å, and all atoms were relaxed in the fixed cell.", "An element's sites are numbered in the order in which the structure lists them.", "The remaining notes are on the crystal's structure and ground state.", "r²SCAN can give a metal moments that are too large, or that the real one lacks, and can choose the wrong order.", "r²SCAN's large moments on Cr made several metals' volumes over 5% too large in our tests."], "caution": "The crystal's structure or ground state is in some doubt; see the notes after the results.", "values": {"energy_to_exchange_two_nearby_atoms_eV": 1.26}, "structure": {"cell": {"a": 9.737, "c": 4.964}, "sites": [["Cr", "4b", 0, 0.5, 0.25], ["Cr", "16k", 0.0761, 0.2319, 0], ["Ge", "4a", 0, 0, 0.25], ["Ge", "8h", 0.1668, 0.6668, 0]], "relaxed_in": "r²SCAN", "starting_structure": "a calculated one from the Materials Project"}, "ground_state": {"method": "r²SCAN", "program": "dft", "energy_above_hull_meV_per_atom": 0, "magnetic_order": "antiferromagnetic"}, "notes_on_the_results": {"notes": ["The cheapest pair is Cr2–Ge1 (2.65 Å), whose exchange takes 1.26 eV.", "The mean distance to the atoms that were nearest to each site goes from 2.65 to 2.68 Å with Ge on Cr2's site (2 Cr and 4 Ge, which end at 2.55 to 2.91 Å) and from 2.64 to 2.65 Å with Cr on Ge1's site (3 Ge and 7 Cr, which end at 2.42 to 2.88 Å).", "The exchanged atoms' moments: Cr +3.0 μB, against +3.0 on its own site. Each is counted in a sphere whose size follows the atom's shortest bond, so part of a change can come from that. It has a net moment of 0.46 μB.", "A learned potential (PET-OMat) gave DFT its first guesses, and found no other low minimum by pushing the atoms around this pair, leaving aside any in which it goes back. Also relaxed: Cr2–Ge1 (2.72 Å), 0.02 eV higher; Cr1–Ge1 (4.87 Å), 0.17 eV higher; Cr1–Ge1 (5.46 Å), 0.25 eV higher; Cr1–Ge2 (2.61 Å), 0.59 eV higher; Cr2–Ge2 (2.56 Å), 0.72 eV higher; Cr2–Ge2 (2.58 Å), 1.06 eV higher; Cr2–Ge2 (2.74 Å), 1.35 eV higher; Cr2–Ge2 (2.88 Å), 1.36 eV higher. Part of that comparison is only on the relaxation's coarser k-points.", "The remaining notes are on the crystal's structure and ground state.", "In its magnetic order, a distortion shifts atoms by up to 0.08 Å, which is averaged out in the structure that is given."]}, "run_times": {"this_property": ["The learned potential PET-OMat, relaxations of a supercell with an antisite pair (48 atoms, 9 defect positions): 38 s on 16 vCPUs (AMD EPYC).", "r²SCAN relaxation in a fixed cell, 10 runs (48 atoms, 3×3×3 k-mesh, spin-polarised): from 2.4 min (7 steps) to 5.4 min (8 steps) on 16 vCPUs (AMD EPYC), summing to 36 min.", "r²SCAN single point, 12 runs (spin-polarised): from 77 s (48 atoms, 3×3×3 k-mesh) to 10 min (48 atoms, 200 k-points) on 16 vCPUs (AMD EPYC), summing to 38 min.", "r²SCAN single point (16 atoms, 81 k-points, spin-polarised): 29 s on 4 vCPUs (AMD EPYC).", "Together these used 20 vCPU-hours.", "Its runs, timed or not, include those on the perfect crystal."]}}